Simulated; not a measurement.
{"formula": "HgCd(SeCN)4", "space_group": "I-4", "property": "elastic stiffness", "method": {"name": "r²SCAN, from the stresses under strains of about 1% with the atoms relaxed, at 0 K", "program": "dft", "known_error": "In our tests of r²SCAN on semiconductors and insulators without moments, the bulk modulus was typically 6% from the measured one (167 crystals), and the shear modulus 4%, mostly too high (57)."}, "notes": ["The constants are the independent ones, in Voigt's notation, with x along a and y in the plane of a and b.", "The first three moduli are a polycrystal's, as Hill's means of Reuss's and Voigt's bounds, and they give the sound speeds and the Debye temperature. The hydrostatic bulk modulus is a single crystal's, in the limit of zero pressure. The minimum conductivity is Cahill's estimate of what vibrations alone would carry in the same solid fully disordered, at high temperature, and isn't the crystal's.", "An elastically stable crystal can still have unstable vibrations.", "The values leave out spin–orbit coupling.", "The remaining notes are on the crystal's structure and ground state.", "The gap in r²SCAN is typically 20 to 30% too narrow, by our tests."], "caution": "Some of these results are doubtful; see the notes after them.", "values": {"bulk_modulus_GPa": 8.1, "shear_modulus_GPa": 3.5, "young_modulus_GPa": 9.2, "poisson_ratio": 0.31, "elastically_stable": true, "elastic_constants_GPa": {"C11": 22.2, "C12": 7.6, "C13": 6.3, "C33": 6.1, "C44": 4.2, "C66": 2.0, "C16": -0.1}, "density_g_per_cm3": 3.79, "hydrostatic_bulk_modulus_GPa": 6.1, "bulk_modulus_bounds_GPa": [6.1, 10.1], "shear_modulus_bounds_GPa": [2.9, 4.1], "universal_anisotropy_index": 2.6, "bulk_over_shear_modulus": 2.3, "young_moduli_along_x_y_z_GPa": [15.6, 15.6, 3.4], "linear_compressibilities_along_x_y_z_per_TPa": [-1.95, -1.95, 168], "longitudinal_sound_speed_km_per_s": 1.84, "transverse_sound_speed_km_per_s": 0.96, "mean_sound_speed_km_per_s": 1.08, "debye_temperature_K": 113, "minimum_lattice_thermal_conductivity_W_per_m_K": 0.26}, "structure": {"cell": {"a": 11.777, "c": 4.634}, "sites": [["Hg", "2a", 0, 0, 0], ["Cd", "2c", 0, 0.5, 0.25], ["C", "8g", 0.0777, 0.272, 0.872], ["N", "8g", 0.0488, 0.354, 0.9908], ["Se", "8g", 0.1239, 0.1476, 0.6812]], "relaxed_in": "r²SCAN", "starting_structure": "a calculated one from the Materials Project"}, "ground_state": {"method": "r²SCAN", "program": "dft", "energy_above_hull_meV_per_atom": 392, "magnetic_order": "none"}, "notes_on_the_results": {"notes": ["The crystal is so anisotropic that its polycrystal's moduli are only a rough guide."]}, "run_times": {"this_property": ["r²SCAN relaxation in a fixed cell for the elastic constants, 5 runs (14 atoms, 81 k-points): from 13 s (1 step) to 72 s (6 steps) on 16 vCPUs (Intel Xeon), summing to 3.6 min."]}}